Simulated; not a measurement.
{"material": "amorphous SiO₂/largely crystalline HfO₂ with an oxide layer of 50% Ag and 50% V", "family": "dipole layers between amorphous silica and largely crystalline hafnia", "design": {"dopant": "Ag", "codopant": "V", "share": 50}, "added_cations_1e14_per_cm2": {"Ag": 3.63, "V": 3.63}, "method": "Learned potentials made this structure. NEP89 quenched the two films, and PET-MAD relaxed them, and then, with every mass set to 25 u, melted the middle of the stack at 5000 K, held it at 3200 K for 4.5 ps, cooled it to 1400 K in 9 ps and then to 100 K, and relaxed it. r²SCAN at 500 eV (PAW, Γ point, dipole correction) then relaxed it for up to 12 steps, towards 0.12 eV/Å. Atoms tagged 0 stayed where the potentials put them, and those tagged 2 moved as one body. The undoped stacks' and crystalline oxides' values were calculated beforehand in the DFT code, with the same PAW files. A threshold shift is the vacuum step of a blank, which is the same stack with a layer of HfO₂, less this stack's.", "check_against_measurements": "This method missed its check: for six elements, differences between mean shifts were 0.32 V off, where 0.25 was allowed and predicting no change gives 0.44. That supports a large change's direction, and not its size. The other quantities are unchecked. No measured shift was compared for Ag. No measured shift was compared for V.", "limits": "There is no silicon channel, gate metal or fixed charge, and the layer was put at the interface by hand. The potentials have no explicit long-range electrostatics. PET-MAD's energies favour large dipoles more than r²SCAN's do, so it probably exaggerates differences between layers. The slab's free faces can set its gap. The melt's height is fixed by an assumed volume for each oxide, which the added thickness mostly repeats.", "note": "This is one small glass. Its step scatters from glass to glass by 0.6 to 1.2 V, depending on the layer, so only the mean of many is a prediction. A state's shares are as the DFT code divides it among the atoms, and another division would give other shares.", "zero_of_the_shifts": "The blank only adds HfO₂ to HfO₂, which should shift nothing, yet its vacuum step lies 0.26 ± 0.05 V from that of the stack with no layer, for an unknown cause. So the zero of these shifts is unsure by about that much, and those from the blank were mostly more negative than the measured ones.", "threshold_shift_of_all_cells_V": {"mean": -0.588, "standard_error": 0.077, "cells": 123, "mean_from_the_stack_with_no_layer": -0.32}, "r2SCAN": {"vacuum_step_hafnia_less_silica_eV": -1.827, "slab_gap_eV": 1.443, "highest_filled_state_shares": {"Si": 0.01, "O": 0.38, "Hf": 0.01, "Ag": 0.56, "V": 0.04}, "lowest_empty_state_shares": {"Si": 0.0, "O": 0.26, "Hf": 0.04, "Ag": 0.0, "V": 0.69}, "threshold_shift_V": -0.194, "largest_force_left_eV_per_angstrom": 0.098, "dopants": {"Ag": {"effective_coordination_number": 3.35, "oxygen_bond_angstrom": 2.318, "share_of_its_oxygens_on_Si": 0.62, "share_of_its_oxygens_on_Hf": 0.62}, "V": {"effective_coordination_number": 3.68, "oxygen_bond_angstrom": 1.707, "share_of_its_oxygens_on_Si": 0.19, "share_of_its_oxygens_on_Hf": 0.62}}, "Si_O_Si_bridges": 41, "oxygens_on_one_Si": 14, "O_O_bonds": 0}, "structure_from_the_learned_potentials": {"cell_angstrom": [10.5, 10.5, 29.0], "elements": "Si O O Si O O Si O O O O O O O O O O O Si Si O Si O O O O Si Si O O Si O O Si Si O Si O Si Si O O O O Si Si O O O O O O O Si Si O O O Si Si Si O O Si O O O Si O O O Si O Hf Hf O Hf O O O Hf O O Hf O O O O O O Hf Hf Hf O O O O Hf O Hf Hf O O Hf Hf O O Hf O Hf Hf O Hf O Hf O Hf O O O O O Hf O O Hf O O O Hf O O O O O O O O O O O Hf O Hf O O O O O O Ag V V O Ag Ag V O V O O O Ag O", "tags": "11011001011100100110111101100100010001010000011110010010001101101000101011122212211221222112121122221112122112222112111122112212112121122122111211111111111111111111", "positions_angstrom": [[1.658, 0.642, 11.14], [3.758, 6.898, 9.585], [6.627, 9.704, 5.326], [9.96, 2.221, 12.109], [5.734, 4.017, 13.762], [6.718, 4.893, 7.52], [4.509, 2.993, 8.233], [5.882, 2.909, 9.08], [7.6, 8.615, 7.618], [0.314, 5.475, 14.92], [4.334, 5.632, 12.198], [0.507, 0.939, 12.281], [5.556, 5.339, 5.183], [1.045, 4.351, 5.843], [3.989, 9.621, 9.684], [8.348, 3.036, 8.183], [1.243, 9.675, 5.457], [7.454, 4.43, 10.242], [0.537, 6.115, 11.028], [0.204, 8.68, 6.233], [4.299, 8.338, 11.792], [1.828, 9.816, 17.692], [3.037, 0.236, 11.882], [0.503, 7.381, 9.985], [4.457, 6.346, 7.302], [1.404, 3.259, 15.88], [4.571, 8.191, 10.207], [7.862, 9.688, 6.403], [9.864, 2.401, 6.146], [1.224, 4.794, 10.292], [4.021, 10.445, 8.342], [7.293, 3.114, 5.735], [2.915, 6.08, 5.209], [0.936, 3.241, 9.824], [3.371, 5.82, 8.365], [4.822, 3.277, 6.653], [7.117, 3.914, 8.763], [8.959, 9.114, 9.773], [1.555, 5.878, 6.099], [5.481, 3.516, 15.345], [3.652, 4.265, 8.782], [3.831, 10.454, 5.222], [1.917, 5.953, 7.68], [3.85, 1.557, 8.432], [6.113, 4.17, 6.181], [3.642, 9.481, 12.763], [6.174, 8.354, 9.88], [9.507, 5.674, 11.389], [6.25, 4.658, 16.215], [1.891, 1.73, 6.075], [5.171, 9.845, 7.361], [1.95, 2.07, 10.379], [8.015, 0.734, 6.891], [0.844, 2.901, 6.58], [8.016, 5.829, 10.852], [9.223, 9.119, 5.725], [2.683, 10.059, 7.507], [0.941, 3.118, 8.193], [0.072, 8.858, 9.456], [7.657, 8.276, 9.196], [2.395, 0.167, 6.02], [1.167, 6.601, 12.412], [5.405, 6.725, 14.5], [8.362, 2.306, 6.712], [0.993, 10.007, 10.165], [4.749, 7.971, 5.303], [0.517, 7.113, 5.842], [4.431, 6.442, 5.688], [8.047, 6.738, 9.514], [0.293, 8.938, 7.84], [10.048, 2.797, 10.576], [5.069, 9.499, 5.762], [0.891, 9.182, 18.943], [5.864, 1.822, 19.57], [5.372, 0.003, 15.572], [3.683, 9.073, 21.998], [4.801, 7.325, 22.287], [6.166, 0.322, 23.759], [7.43, 8.206, 19.455], [3.682, 5.578, 21.998], [4.798, 0.324, 22.284], [2.188, 6.548, 19.684], [9.133, 3.325, 15.349], [7.464, 9.067, 23.388], [3.683, 2.076, 21.996], [7.502, 9.829, 15.28], [8.934, 5.571, 21.999], [6.21, 2.068, 21.801], [8.608, 0.318, 23.81], [8.756, 5.527, 18.982], [5.744, 9.161, 19.08], [2.216, 9.072, 23.392], [0.243, 5.63, 19.424], [3.359, 3.825, 23.811], [4.758, 2.085, 18.042], [5.956, 5.947, 18.562], [8.608, 3.816, 23.808], [4.798, 3.826, 22.284], [8.613, 7.319, 23.816], [7.461, 2.067, 23.385], [2.472, 8.457, 20.086], [9.822, 8.261, 14.739], [9.196, 9.166, 17.363], [2.213, 2.074, 23.387], [1.2, 7.469, 14.198], [0.917, 3.824, 23.76], [8.935, 9.067, 21.998], [9.2, 9.096, 19.334], [10.238, 3.652, 20.111], [10.052, 7.319, 22.29], [10.048, 3.819, 22.285], [0.964, 9.062, 21.807], [7.463, 5.568, 23.388], [9.572, 0.514, 20.098], [3.938, 5.511, 19.154], [3.365, 7.326, 23.817], [5.712, 6.655, 16.492], [3.249, 9.298, 18.477], [0.706, 5.755, 17.563], [6.957, 0.308, 18.858], [6.212, 9.065, 21.803], [6.171, 7.319, 23.761], [2.244, 5.19, 16.414], [7.615, 3.076, 19.644], [6.167, 3.822, 23.759], [2.213, 5.574, 23.39], [7.715, 7.165, 16.197], [0.96, 2.068, 21.803], [9.523, 2.192, 17.986], [3.034, 2.23, 17.112], [6.211, 5.569, 21.802], [1.504, 9.201, 16.267], [0.961, 5.568, 21.805], [5.552, 8.822, 17.029], [5.115, 3.991, 20.131], [3.359, 0.325, 23.809], [8.933, 2.066, 21.995], [4.805, 0.215, 20.221], [0.922, 7.318, 23.766], [0.917, 0.324, 23.76], [3.618, 0.715, 15.944], [7.091, 5.101, 19.87], [10.081, 7.41, 20.198], [10.049, 0.318, 22.285], [0.206, 3.316, 13.108], [3.85, 6.256, 17.288], [2.792, 4.106, 18.258], [8.497, 1.832, 12.54], [2.325, 8.94, 13.511], [1.741, 0.929, 17.868], [6.601, 2.795, 12.036], [0.117, 3.806, 14.79], [9.274, 2.249, 19.53], [7.042, 6.189, 12.091], [8.581, 4.912, 16.82], [1.204, 0.291, 14.696], [8.573, 8.608, 15.851], [4.486, 7.561, 20.132], [5.615, 5.708, 13.109], [6.016, 1.966, 15.389], [2.628, 6.53, 15.058], [4.811, 9.944, 13.787], [8.373, 1.309, 14.74], [3.898, 3.663, 15.729]]}, "structure_after_r2SCAN": {"cell_angstrom": [10.5, 10.5, 29.0], "elements": "Si O O Si O O Si O O O O O O O O O O O Si Si O Si O O O O Si Si O O Si O O Si Si O Si O Si Si O O O O Si Si O O O O O O O Si Si O O O Si Si Si O O Si O O O Si O O O Si O Hf Hf O Hf O O O Hf O O Hf O O O O O O Hf Hf Hf O O O O Hf O Hf Hf O O Hf Hf O O Hf O Hf Hf O Hf O Hf O Hf O O O O O Hf O O Hf O O O Hf O O O O O O O O O O O Hf O Hf O O O O O O Ag V V O Ag Ag V O V O O O Ag O", "tags": "11011001011100100110111101100100010001010000011110010010001101101000101011122212211221222112121122221112122112222112111122112212112121122122111211111111111111111111", "positions_angstrom": [[1.641, 0.616, 11.103], [3.751, 6.898, 9.57], [6.627, 9.704, 5.326], [9.867, 2.09, 12.007], [5.485, 3.908, 13.604], [6.718, 4.893, 7.52], [4.509, 2.993, 8.233], [5.882, 2.908, 9.071], [7.6, 8.615, 7.618], [0.186, 5.383, 14.783], [4.147, 5.559, 12.024], [0.475, 0.872, 12.241], [5.556, 5.339, 5.183], [1.045, 4.351, 5.843], [3.982, 9.62, 9.678], [8.348, 3.036, 8.183], [1.243, 9.675, 5.457], [7.473, 4.4, 10.242], [0.457, 6.106, 11.039], [0.204, 8.68, 6.233], [4.26, 8.285, 11.759], [1.609, 9.541, 17.434], [3.019, 0.213, 11.837], [0.448, 7.343, 9.959], [4.457, 6.346, 7.302], [1.12, 3.096, 15.724], [4.564, 8.187, 10.181], [7.862, 9.688, 6.403], [9.864, 2.401, 6.146], [1.101, 4.754, 10.32], [4.021, 10.445, 8.342], [7.293, 3.114, 5.735], [2.915, 6.08, 5.209], [0.878, 3.207, 9.819], [3.371, 5.82, 8.365], [4.822, 3.277, 6.653], [7.117, 3.914, 8.763], [8.947, 9.102, 9.773], [1.555, 5.878, 6.099], [5.24, 3.386, 15.18], [3.652, 4.265, 8.782], [3.831, 10.454, 5.222], [1.917, 5.953, 7.68], [3.85, 1.557, 8.432], [6.113, 4.17, 6.181], [3.585, 9.434, 12.698], [6.163, 8.379, 9.874], [9.417, 5.72, 11.438], [5.992, 4.518, 16.064], [1.891, 1.73, 6.075], [5.171, 9.845, 7.361], [1.919, 2.061, 10.38], [8.015, 0.734, 6.891], [0.844, 2.901, 6.58], [7.943, 5.826, 10.849], [9.223, 9.119, 5.725], [2.683, 10.059, 7.507], [0.941, 3.118, 8.193], [0.052, 8.831, 9.447], [7.643, 8.275, 9.194], [2.395, 0.167, 6.02], [1.098, 6.62, 12.399], [5.173, 6.605, 14.345], [8.362, 2.306, 6.712], [0.994, 9.971, 10.138], [4.749, 7.971, 5.303], [0.517, 7.113, 5.842], [4.431, 6.442, 5.688], [7.99, 6.728, 9.508], [0.293, 8.938, 7.84], [9.98, 2.665, 10.482], [5.069, 9.499, 5.762], [0.696, 8.915, 18.7], [5.6, 1.61, 19.336], [5.204, -0.088, 15.499], [3.465, 8.817, 21.763], [4.582, 7.069, 22.052], [5.947, 0.066, 23.525], [7.258, 8.016, 19.226], [3.463, 5.322, 21.764], [4.58, 0.068, 22.05], [1.992, 6.337, 19.526], [8.843, 3.287, 15.07], [7.246, 8.811, 23.153], [3.465, 1.82, 21.762], [7.306, 9.716, 15.15], [8.715, 5.315, 21.764], [5.991, 1.812, 21.566], [8.39, 0.062, 23.575], [8.57, 5.283, 18.783], [5.571, 8.952, 18.878], [1.997, 8.816, 23.157], [0.084, 5.375, 19.192], [3.141, 3.57, 23.576], [4.423, 1.87, 17.866], [5.764, 5.746, 18.395], [8.39, 3.56, 23.574], [4.58, 3.57, 22.05], [8.395, 7.064, 23.581], [7.242, 1.811, 23.151], [2.29, 8.245, 19.852], [9.592, 8.142, 14.518], [9.029, 8.953, 17.146], [1.994, 1.818, 23.152], [1.117, 7.494, 14.2], [0.698, 3.568, 23.526], [8.716, 8.811, 21.763], [9.058, 8.825, 19.103], [10.015, 3.376, 19.86], [9.834, 7.063, 22.055], [9.83, 3.563, 22.051], [0.745, 8.806, 21.573], [7.245, 5.312, 23.153], [9.336, 0.256, 19.855], [3.725, 5.286, 18.969], [3.146, 7.07, 23.583], [5.489, 6.52, 16.311], [3.031, 9.069, 18.216], [0.536, 5.658, 17.37], [6.655, 0.138, 18.518], [5.993, 8.81, 21.569], [5.953, 7.064, 23.526], [2.051, 5.031, 16.211], [7.392, 2.822, 19.383], [5.948, 3.566, 23.524], [1.994, 5.318, 23.156], [7.493, 6.997, 15.985], [0.741, 1.812, 21.568], [9.284, 1.942, 17.719], [2.726, 2.032, 16.893], [5.992, 5.313, 21.568], [1.29, 8.888, 16.013], [0.743, 5.312, 21.57], [5.344, 8.625, 16.86], [4.898, 3.736, 19.913], [3.14, 0.069, 23.575], [8.714, 1.811, 21.76], [4.584, -0.026, 20.003], [0.703, 7.063, 23.531], [0.699, 0.068, 23.526], [3.383, 0.558, 15.726], [6.901, 4.856, 19.649], [9.886, 7.138, 19.978], [9.83, 0.062, 22.051], [0.053, 3.257, 12.963], [3.645, 6.045, 17.143], [2.503, 3.911, 18.108], [8.432, 1.61, 12.433], [2.266, 8.915, 13.445], [1.44, 0.652, 17.55], [6.63, 2.727, 12.094], [-0.118, 3.738, 14.626], [9.045, 1.99, 19.268], [6.87, 6.144, 12.017], [8.296, 4.639, 16.692], [0.963, 0.218, 14.554], [8.356, 8.44, 15.64], [4.28, 7.347, 19.906], [5.412, 5.606, 12.954], [5.821, 1.863, 15.274], [2.512, 6.406, 14.936], [4.773, 9.879, 13.703], [8.288, 1.157, 14.723], [3.647, 3.491, 15.564]]}, "run_times": ["melt and quench of 2 cells with the learned potential PET-MAD, 64 runs (164 atoms): 2,254 to 5,257 s each on 4 vCPUs (AMD EPYC, Intel Xeon).", "r²SCAN relaxation, 126 runs (164 atoms): 85 to 1,202 s each on 16 vCPUs (AMD EPYC, Intel Xeon).", "HSE06 single point, 4 runs (164 atoms): 884 to 1,703 s each on 16 vCPUs (Intel Xeon)."]}